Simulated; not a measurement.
{"formula": "Na2CuAs", "space_group": "Cmcm", "property": "large polarons", "method": {"name": "r²SCAN, by Fröhlich's model and Feynman's solution of it, from the band masses, the Born charges and the vibrations at Γ", "program": "dft", "known_error": "In our tests on six simple semiconductors and halides, the electrons' coupling lay within 20% of the value that follows from measurements in five (listed by Devreese, arXiv:cond-mat/0004497) and was half of it in CuCl (whose measured phonon we took from memory), and holes, edges of d or f bands and compounds of Pb, Bi or Po weren't tested."}, "notes": ["Spin–orbit coupling is left out. Where an edge is made of the levels of As, other than s levels, it can change that carrier's mass severalfold, and the other values change with the mass.", "Masses are in electron masses, at the polar phonons' energy from each band edge, and α is the Fröhlich coupling. The model leaves out short-range forces, which can trap a carrier whatever its α.", "Here k is in the reciprocal vectors of the cell that is given."], "caution": "Some of these results are doubtful; see the notes after them.", "values": {"electron_frohlich_coupling": 0.673, "electron_polaron_binding_meV": 15, "electron_polaron_mass_m_e": 0.3, "hole_frohlich_coupling": 0.86, "hole_polaron_binding_meV": 19, "hole_polaron_mass_m_e": 0.72, "mean_longitudinal_polar_phonon_meV": 22}, "structure": {"cell": {"a": 8.806, "b": 7.154, "c": 5.255}, "sites": [["Na", "8g", 0.1741, 0.3545, 0.25], ["Cu", "4a", 0, 0, 0], ["As", "4c", 0, 0.7324, 0.25]], "relaxed_in": "r²SCAN", "starting_structure": "a calculated one from the Materials Project"}, "ground_state": {"method": "r²SCAN", "program": "dft", "energy_above_hull_meV_per_atom": 0, "magnetic_order": "none"}, "notes_on_the_results": {"notes": ["ε∞ is 9.29 and ε₀ is 14.9, and 1/ε∞ − 1/ε₀, as a mean over directions, is 0.0425. The longitudinal polar modes that screen most lie between 17 and 32 meV.", "Electrons, at Γ: the conductivity mass is 0.26, and α uses ⟨√m⟩² = 0.35. Summed over the polar modes, α is 0.67, and with a mean phonon of 22 meV the length √(ħ/2mω) is 22.0 Å. The polaron is bound by 15.2 meV, and its mass is 0.30. With the band's anisotropy, the coupling is taken to add to the polaron's mass as α = 0.82 would in a round band. By direction and band, the masses run from about 0.10 to 0.94 or more, so one mass stands for them only roughly. Another valley at the zone-boundary point k = (1, 0, 0), 0.12 eV further from the gap, is left out.", "Holes, at the zone-boundary point k = (1, 0, 0): the conductivity mass is 0.62, and α uses ⟨√m⟩² = 0.65. Summed over the polar modes, α is 0.86, and with a mean phonon of 22 meV the length √(ħ/2mω) is 16.3 Å. The polaron is bound by 19.3 meV, and its mass is 0.72. Another valley at a point near k = (0, 0.55, 0), 0.06 eV further from the gap, is left out.", "With so narrow a calculated gap, ε∞ and a light band's mass can be far off, and the polarons' values with them.", "The remaining notes are on the crystal's structure and ground state.", "At its size, the gap in r²SCAN is typically 20 to 40% too narrow, by our tests, and can be under half the real one."]}, "run_times": {"this_property": ["r²SCAN DFPT Γ-point phonons, permittivity and Born charges with their ground state (8 atoms, 144 k-points, 480-point k-mesh for the density and further k-points of its own for the field's response): 4.7 min on 4 vCPUs (Intel Xeon Platinum 8488C).", "r²SCAN single point with band energies, 7 runs (8 atoms, 144 k-points): from 9 s (bands at 4 k-points) to 12 s (bands at 56 k-points) on 4 vCPUs (AMD EPYC), summing to 74 s.", "Together these used 24 vCPU-minutes."]}}